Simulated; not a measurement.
{"material": "amorphous Sb₄₃Ge₂₆Te₃₁", "nominal_atomic_percent": {"Ge": 26.0, "Sb": 43.0, "Te": 31.0}, "how_its_cells_were_made": "A learned potential (a NEP) cooled 6 melts of about 99 atoms (starting temperature 1200 K) at 0.7 K/ps, under 0.3 GPa, and another, PET-MAD, annealed them. VASP, in r²SCAN+rVV10 without spin, then relaxed each glass's atoms and volume at 0 K. The melts were cooled under a load, which was chosen to bring six trial glasses near their measured densities. So fast a quench leaves more disorder than a real glass has, and the composition may really crystallise or unmix.", "cell": "Number 2 of 6. One cell's values scatter about the glass's.", "atoms_in_the_cell": {"Ge": 26, "Sb": 42, "Te": 31}, "structure": {"method": "A learned potential's quench, last relaxed in r²SCAN+rVV10 by our DFT code.", "cubic_cell_side_angstrom": 14.675, "positions_angstrom": {"Ge": [[1.22, 8.33, 1.68], [12.35, 7.02, 2.09], [5.76, 1.22, 10.98], [10.72, 4.9, 4.3], [4.48, 10.13, 4.69], [2.58, 13.58, 14.17], [2.39, 9.91, 0.28], [11.27, 4.04, 0.17], [1.0, 4.87, 10.61], [1.58, 9.93, 7.6], [3.69, 6.78, 7.28], [7.75, 1.23, 9.57], [3.62, 3.4, 4.72], [3.96, 14.23, 10.71], [8.84, 3.4, 9.38], [9.34, 1.71, 2.44], [3.91, 9.29, 7.09], [14.38, 0.08, 4.37], [8.88, 6.66, 10.85], [6.68, 12.48, 8.11], [10.4, 8.07, 5.75], [11.14, 1.08, 6.49], [2.58, 0.85, 7.55], [9.77, 13.67, 0.18], [1.38, 3.94, 8.42], [6.96, 3.75, 13.4]], "Sb": [[3.63, 1.31, 0.18], [2.22, 3.39, 12.47], [2.15, 4.56, 2.64], [8.94, 10.48, 3.08], [5.37, 4.85, 6.42], [3.91, 3.1, 8.36], [0.07, 12.48, 2.33], [14.0, 8.88, 4.72], [4.56, 4.8, 0.98], [7.81, 14.2, 2.06], [12.24, 8.7, 10.35], [13.69, 3.11, 13.42], [11.59, 0.63, 1.38], [6.94, 6.35, 4.1], [7.86, 10.19, 13.97], [4.25, 6.95, 9.89], [8.62, 12.89, 4.68], [13.64, 9.7, 2.01], [6.91, 8.99, 5.03], [0.0, 7.83, 8.14], [1.07, 11.13, 5.28], [1.28, 5.81, 6.52], [13.09, 4.9, 11.24], [9.74, 7.22, 3.24], [4.95, 0.14, 2.53], [7.93, 7.42, 0.2], [5.45, 7.45, 1.81], [10.37, 11.1, 0.44], [0.1, 1.55, 8.41], [13.66, 7.32, 12.71], [0.65, 6.09, 0.32], [14.56, 13.24, 14.19], [9.78, 0.9, 12.88], [1.11, 11.91, 9.37], [2.98, 10.46, 11.13], [1.51, 7.49, 10.61], [8.39, 8.81, 7.49], [4.78, 3.67, 11.07], [5.26, 9.62, 9.4], [9.61, 14.19, 10.4], [4.47, 12.43, 12.59], [3.09, 6.05, 13.51]], "Te": [[11.79, 5.95, 6.45], [2.53, 7.68, 3.82], [4.43, 8.99, 13.7], [6.57, 0.92, 13.44], [6.51, 11.03, 1.7], [11.73, 10.31, 5.54], [7.68, 5.61, 8.42], [9.4, 2.66, 4.98], [7.4, 12.53, 10.91], [11.89, 13.61, 3.56], [2.97, 11.99, 1.77], [7.01, 0.4, 7.26], [0.46, 10.63, 13.29], [5.8, 12.58, 5.18], [13.52, 2.27, 5.82], [11.23, 2.87, 8.56], [1.62, 0.56, 11.18], [5.85, 2.6, 3.55], [13.04, 11.31, 10.4], [6.69, 6.83, 12.38], [12.65, 4.26, 2.57], [8.55, 3.91, 1.21], [12.53, 0.95, 12.05], [9.21, 11.52, 7.46], [1.21, 1.97, 1.61], [2.53, 0.92, 4.94], [9.4, 4.0, 11.92], [9.74, 9.21, 11.47], [14.18, 13.1, 6.52], [3.71, 13.19, 8.23], [11.26, 6.78, 14.29]]}}, "density": {"method": "The volume that VASP's r²SCAN+rVV10 gave after the learned potential's quench.", "known_error": "It was about 4% under the measured density in 32 chalcogenide glasses and films.", "g_per_cm3": 5.76}, "thermal_conductivity": {"method": "Calculated by the harmonic theory of Allen and Feldman, in r²SCAN+rVV10 without spin, by our plane-wave PAW DFT code. That relaxed the cell's atoms again at its volume, to 0.003 eV/Å, and found its force constants by perturbation theory, at 300 eV and Γ. They were interpolated to 4×4×4 wavevectors. The long-ranged forces of the Born charges are left out in this cell, where the filled and empty levels at that k-point, which may be a defect's, lie within 0.5 eV, and the levels there are smeared by 0.05 eV. A mode's diffusivity sums its couplings to the others by the heat flux, and we gave that sum's delta function a Gaussian's standard deviation of 0.31 meV, which is four spacings of the lower half of the modes. The modes have Bose–Einstein statistics, and the structure is frozen at every temperature. Anharmonicity, the long free paths of sound waves, any electrons' heat and a film's interfaces are left out.", "known_error": "It usually reads low, and it failed its check on changes. For about 35 chalcogenide glasses and films at room temperature, it gave a median of about 0.75 of the measured value, and 0.6 to 1.15 for eight in ten. Most bulk selenides read about 0.7, as did Ge₂Sb₂Te₅, the best-measured film, while one laboratory's films and two Te-rich glasses mostly read high. It followed the changes among bulk Ge–Ga–Se glasses, but among like tellurides it did worse than assuming none. Other temperatures are unchecked, and many such glasses soften or crystallise below 600 K.", "at_300_k_w_per_m_k": 0.167, "along_x_y_and_z_at_300_k_w_per_m_k": [0.169, 0.163, 0.17], "by_temperature_w_per_m_k": {"100 K": 0.157, "150 K": 0.163, "200 K": 0.166, "250 K": 0.167, "300 K": 0.167, "400 K": 0.168, "500 K": 0.168, "600 K": 0.169}}, "run_times": ["r²SCAN+rVV10 relaxation, perturbation theory and Allen–Feldman sums in our DFT code (99 atoms): 1,001 s on 16 vCPUs (AMD EPYC)."]}